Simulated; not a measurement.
{"series": "decomposition of an adsorbed fragment, as the site changes (reaction: SiH₂* → SiH* + H*; crystal: Si; face: (001)-2×1; cover of the other sites: none; strain: strained by +3.0% in its plane)", "what_changes": "the site", "about": "These values are gathered from the members' own records, and the series may have further members that aren't given here. A pair of members is compared in the methods that have both. The methods disagree on it if two put it in opposite orders, each by more than any stated margin, and it's otherwise too close to tell if one is within that margin. Signs are counted likewise. A percentage is null where the mean size is within the margin. Agreement between methods doesn't show that they're right.", "quantities": [{"quantity": "the barrier from the lowest earlier minimum on the surface to the saddle, in eV", "methods_and_checks": ["Plane-wave PAW DFT on slabs in the DFT code, with no zero-point terms. A learned potential proposed the structures, r²SCAN+rVV10 converged them, and any other method is a single point on those. This sort of step missed our check against measurements. Against a barrier that we estimated from the measured lifetime of SiH₃ on Si(001) and an assumed prefactor, with zero-point terms added and the lowest of our mechanisms, r²SCAN+rVV10 was 0.34 eV too low (36% of its size). On the same structures the error was 0.34 eV (37%) in HSE06-D3(BJ), 0.53 eV (56%) in rev-vdW-DF2, 0.40 eV (43%) in RPBE. RPBE has no dispersion term, so can put a state that dispersion binds, as it does a large adsorbed molecule, far too high. The methods' agreement is therefore also counted without it."], "members": [{"member": "bridging neighbouring atoms of two dimers in one row (Si and Si)", "note": "Its own record lists a doubt. In one of its states a bare dimer is flat, and the methods disagree on what that costs. The program warned of one of its states in rev-vdW-DF2.", "r²SCAN+rVV10": 0.95, "HSE06-D3(BJ)": 1.02, "rev-vdW-DF2": 0.7, "RPBE": 0.75}, {"member": "bridging the two atoms of one dimer (Si and Si)", "note": "Its own record lists a doubt. In one of its states a bare dimer is flat, and the methods disagree on what that costs.", "r²SCAN+rVV10": 1.13, "HSE06-D3(BJ)": 1.25, "rev-vdW-DF2": 1.07, "RPBE": 1.15}], "agreement": {"margin": 0.03, "all methods but RPBE": {"on_each_member's_sign": {"agree": 2, "disagree": 0}, "on_each_pair's_order": {"agree": 1, "disagree": 0}}, "all methods": {"on_each_member's_sign": {"agree": 2, "disagree": 0}, "on_each_pair's_order": {"agree": 1, "disagree": 0}}, "HSE06-D3(BJ) against r²SCAN+rVV10": {"on_each_member's_sign": {"agree": 2, "disagree": 0}, "on_each_pair's_order": {"agree": 1, "disagree": 0}, "mean_difference": 0.095, "mean_absolute_difference_as_percent_of_the_mean_size": 9.1, "mean_absolute_difference_in_changes_between_members_as_percent_of_their_mean_size": 27.8}, "rev-vdW-DF2 against r²SCAN+rVV10": {"on_each_member's_sign": {"agree": 2, "disagree": 0}, "on_each_pair's_order": {"agree": 1, "disagree": 0}, "mean_difference": -0.155, "mean_absolute_difference_as_percent_of_the_mean_size": 14.9, "mean_absolute_difference_in_changes_between_members_as_percent_of_their_mean_size": 105.6}, "RPBE against r²SCAN+rVV10": {"on_each_member's_sign": {"agree": 2, "disagree": 0}, "on_each_pair's_order": {"agree": 1, "disagree": 0}, "mean_difference": -0.09, "mean_absolute_difference_as_percent_of_the_mean_size": 10.6, "mean_absolute_difference_in_changes_between_members_as_percent_of_their_mean_size": 122.2}}}, {"quantity": "the largest rise on the whole way from the reactants to the products, any desorption included, in eV", "methods_and_checks": ["Plane-wave PAW DFT on slabs in the DFT code, with no zero-point terms. A learned potential proposed the structures, r²SCAN+rVV10 converged them, and any other method is a single point on those. This sort of step missed our check against measurements. Against a barrier that we estimated from the measured lifetime of SiH₃ on Si(001) and an assumed prefactor, with zero-point terms added and the lowest of our mechanisms, r²SCAN+rVV10 was 0.34 eV too low (36% of its size). On the same structures the error was 0.34 eV (37%) in HSE06-D3(BJ), 0.53 eV (56%) in rev-vdW-DF2, 0.40 eV (43%) in RPBE. RPBE has no dispersion term, so can put a state that dispersion binds, as it does a large adsorbed molecule, far too high. The methods' agreement is therefore also counted without it."], "members": [{"member": "bridging neighbouring atoms of two dimers in one row (Si and Si)", "note": "Its own record lists a doubt. In one of its states a bare dimer is flat, and the methods disagree on what that costs. The program warned of one of its states in rev-vdW-DF2.", "r²SCAN+rVV10": 0.95, "HSE06-D3(BJ)": 1.02, "rev-vdW-DF2": 0.7, "RPBE": 0.75}, {"member": "bridging the two atoms of one dimer (Si and Si)", "note": "Its own record lists a doubt. In one of its states a bare dimer is flat, and the methods disagree on what that costs.", "r²SCAN+rVV10": 1.13, "HSE06-D3(BJ)": 1.25, "rev-vdW-DF2": 1.07, "RPBE": 1.15}], "agreement": {"margin": 0.03, "all methods but RPBE": {"on_each_member's_sign": {"agree": 2, "disagree": 0}, "on_each_pair's_order": {"agree": 1, "disagree": 0}}, "all methods": {"on_each_member's_sign": {"agree": 2, "disagree": 0}, "on_each_pair's_order": {"agree": 1, "disagree": 0}}, "HSE06-D3(BJ) against r²SCAN+rVV10": {"on_each_member's_sign": {"agree": 2, "disagree": 0}, "on_each_pair's_order": {"agree": 1, "disagree": 0}, "mean_difference": 0.095, "mean_absolute_difference_as_percent_of_the_mean_size": 9.1, "mean_absolute_difference_in_changes_between_members_as_percent_of_their_mean_size": 27.8}, "rev-vdW-DF2 against r²SCAN+rVV10": {"on_each_member's_sign": {"agree": 2, "disagree": 0}, "on_each_pair's_order": {"agree": 1, "disagree": 0}, "mean_difference": -0.155, "mean_absolute_difference_as_percent_of_the_mean_size": 14.9, "mean_absolute_difference_in_changes_between_members_as_percent_of_their_mean_size": 105.6}, "RPBE against r²SCAN+rVV10": {"on_each_member's_sign": {"agree": 2, "disagree": 0}, "on_each_pair's_order": {"agree": 1, "disagree": 0}, "mean_difference": -0.09, "mean_absolute_difference_as_percent_of_the_mean_size": 10.6, "mean_absolute_difference_in_changes_between_members_as_percent_of_their_mean_size": 122.2}}}]}